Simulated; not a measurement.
{"formula": "CeRu2Si2", "space_group": "I4/mmm", "property": "surface energy and work function", "of": {"face": "(0 0 1)", "terminations": ["Si, with 2 Ru at 1.11 Å beneath it as cut", "Ce, with Si at 1.32 Å beneath it as cut"]}, "method": {"name": "r²SCAN on a slab", "program": "dft", "known_error": "In our r²SCAN tests on four faces of Fe and Ni, work functions were 0.25 to 1.0 eV too low, and Fe's mean surface energy matched measurement; other magnets' are untested."}, "notes": ["The slab was started in the crystal's magnetic order, and no other was tried at the face.", "Its f electrons can settle in other orbitals than the crystal's, which isn't checked directly. In our tests that moved a metal's surface energy by about 0.1 J/m², and made an oxide's far too high.", "The surface stress is rough: in our test on one face of a metal, it went from 0.8 to 1.9 N/m with the mesh and the thickness.", "The moments are sizes, for each element's outermost atoms, however deep those lie. Each is within a sphere whose radius is about 0.4 of its atom's shortest bond, so a change in that bond at the face changes the value by that alone.", "The cut breaks 22.7 Ce–Ru (3.21 Å), 22.7 Ce–Si (3.25 Å) and 5.7 Si–Si (2.64 Å) bonds per nm², for the two new faces together.", "The slab's two sides differ, so its energy and stress are their means, and any pair of numbers is in the order of the terminations.", "The slab is bare and stoichiometric. A learned potential (PET-OMat) chose its cut and starting positions, from which r²SCAN relaxed it, with its middle held. A reconstruction may have been missed, and no other thickness was tried.", "The remaining notes are on the crystal's structure and ground state.", "r²SCAN leaves the 4f electron of trivalent Ce at the Fermi level, which can make an insulator a metal. A partly filled 4f shell has several states in r²SCAN, and a calculation can end in one that is up to 0.1 eV per atom above the lowest.", "r²SCAN can give a metal moments that are too large, or that the real one lacks, and can choose the wrong order."], "caution": "Some of these results are doubtful; see the notes after them.", "values": {"mean_surface_energy_J_per_m2": 1.54, "work_function_eV": [5.07, 2.17], "mean_tensile_surface_stress_averaged_over_directions_N_per_m": 0.3, "outer_atoms_move_out_from_slab_middle_A": [{"Si": -0.15}, {"Ce": -0.24}], "moment_within_spheres_of_topmost_atoms_μB": [{"Ce": 0.74}, {"Ce": 1.05}], "their_moment_within_spheres_in_the_crystal_μB": [{"Ce": 0.83}, {"Ce": 0.83}]}, "structure": {"cell": {"a": 4.201, "c": 9.72}, "sites": [["Ce", "2a", 0, 0, 0], ["Ru", "4d", 0, 0.5, 0.25], ["Si", "4e", 0, 0, 0.3644]], "relaxed_in": "r²SCAN", "starting_structure": "a measured one from the Crystallography Open Database", "slab": {"atoms": 15, "thickness_A": 14.6, "surface_cell": {"a": 4.2, "b": 4.2, "gamma": 90.0}}}, "ground_state": {"method": "r²SCAN", "program": "dft", "energy_above_hull_meV_per_atom": 0, "magnetic_order": "ferromagnetic"}, "notes_on_the_results": {"notes": ["Those differ slightly, which adds to the error of any difference between the runs, and can by itself fail a check.", "Another cut of this face gives 1.5 J/m²."]}, "run_times": {"this_property": ["The learned potential PET-OMat, first guess at the structure, which DFT may not use (5 atoms): 11 s on 4 vCPUs (AMD EPYC).", "The learned potential PET-OMat, screening and relaxations of candidate slabs, 3 runs (at most 96 atoms): from 27 s (1 face) to 1.9 min (12 faces) on 16 vCPUs (AMD EPYC), summing to 3.1 min.", "r²SCAN relaxation in a fixed cell, 4 runs (spin-polarised, cell with vacuum): from 27 s (15 atoms, 81 k-points, 4 steps) to 3.6 min (30 atoms, 35 k-points, 7 steps) on 16 vCPUs (AMD EPYC), summing to 6.1 min.", "r²SCAN single point, 7 runs (spin-polarised): from 24 s (5 atoms, 2,873 k-points) to 2.2 min (30 atoms, 70 k-points, cell with vacuum) on 16 vCPUs, summing to 6.7 min.", "r²SCAN single point, 2 runs (5 atoms, 2,366 k-points, spin-polarised): 61 to 83 s each on 4 vCPUs (AMD EPYC).", "r²SCAN relaxation in a fixed cell (30 atoms, 49 k-points, spin-polarised, cell with vacuum, 4 steps): 8.8 min on 16 vCPUs (AMD EPYC).", "r²SCAN single point (30 atoms, 100 k-points, spin-polarised, cell with vacuum): 10 min on 16 vCPUs (AMD EPYC).", "Together these used 9.5 vCPU-hours.", "These runs were for 5 cuts of its faces together."]}}